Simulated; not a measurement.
{"formula": "ScCoSb", "space_group": "F-43m", "property": "relaxed structure and formation energy", "method": {"name": "r²SCAN", "program": "dft", "known_error": "On magnetic metals in our tests, it missed measured formation enthalpies by 0.08 eV per atom and volumes by 2% on average. Its competing phases and elements may have used one too. Put on one zero, their energies agreed within 0.13 meV per atom in nine of ten, but about one magnetic run in fifty ended in another state."}, "notes": ["A learned potential took the relaxation's first steps, and DFT finished it. No distortion of lower symmetry was looked for, except any that an order of spins or orbitals brings, so the crystal may be unstable against one.", "The values with spin–orbit coupling rest on a further run, with no atom moved and the spins started along c. All the others leave it out.", "The hull is built from a list of measured and predicted phases of these elements, in the same method. Most of those were relaxed by a learned potential and then loosely by DFT, which in a few left the potential's cell as it was.", "In our tests the cohesive energies of 22 transition metals missed by 0.4 eV per atom on average, and a compound carries its elements' errors in proportion.", "The states at the Fermi level are averaged over about 0.1 eV.", "The formation energy is relative to hcp Sc (ferromagnetic in r²SCAN, unlike the real metal; the moments lower that metal by about 40 meV per Sc atom), ferromagnetic fcc Co (lower in r²SCAN than its usual form) and rhombohedral Sb.", "r²SCAN puts the magnetic metals Cr, Fe and Co too low in energy beside many of their compounds, so one that has been made can seem unstable, most of all where that element is among its competing phases. In our tests, the formation energies of CoSb, Co₂P, Zr₂Co, HfCo₂, FeGe, FeSi and Cr₃Si lay about 0.1 to 0.2 eV per atom above measured ones, but those of Pt's alloys with Cr or Fe (CrPt₃, FePt, FePt₃ and Fe₃Pt) lay about as far below.", "r²SCAN can give a metal moments that are too large, or that the real one lacks, and can choose the wrong order."], "structure": {"cell": {"a": 6.1}, "sites": [["Sc", "4a", 0, 0, 0], ["Co", "4c", 0.25, 0.25, 0.25], ["Sb", "4b", 0.5, 0.5, 0.5]], "relaxed_in": "r²SCAN", "before_relaxation": {"source": "a calculated one from the Open Quantum Materials Database", "space_group": "F-43m", "cell": {"a": 6.092}, "sites": [["Sc", "4a", 0, 0, 0], ["Co", "4c", 0.25, 0.25, 0.25], ["Sb", "4b", 0.5, 0.5, 0.5]]}}, "values": {"formation_energy_eV_per_atom": -0.618, "energy_above_hull_meV_per_atom": 129, "cohesive_energy_eV_per_atom": 4.38, "band_gap_eV": 0.0, "states_at_fermi_level_per_eV_per_atom": 1.05, "unenhanced_sommerfeld_coefficient_mJ_per_K2_per_mol_of_atoms": 2.49, "density_g_per_cm3": 6.6, "volume_Å3_per_atom": 18.91, "magnetic_order": "antiferromagnetic", "kind_of_order_is_decided_in_this_method": true, "net_moment_μB_per_formula_unit": 0.0, "formation_energy_with_spin_orbit_eV_per_atom": -0.616, "band_gap_with_spin_orbit_eV": 0.0, "states_at_fermi_level_with_spin_orbit_per_eV_per_atom": 1.06, "dimensions_of_bonding": 3, "is_polar": false, "nearest_neighbours_Å": {"Co–Sb": 2.64, "Sc–Co": 2.64}, "neighbours": {"Sc": "4 Co at 2.64 Å and 6 Sb at 3.05 Å", "Co": "4 Sb at 2.64 Å and 4 Sc at 2.64 Å", "Sb": "4 Co at 2.64 Å and 6 Sc at 3.05 Å"}, "lowest_mixture_of_other_formulas": [{"formula": "ScSb", "space_group": "Fm-3m", "share_of_atoms": 0.667, "formation_energy_eV_per_atom": -1.121, "structure_is_from": "the Materials Project"}, {"formula": "Co", "share_of_atoms": 0.333}], "energy_above_that_mixture_meV_per_atom": 129}, "notes_on_the_results": {"notes": ["Another structure of this formula, one built by analogy with a form of ScCoP, in space group Pnma, lies 31 meV per atom below the crystal. That structure has a formation energy of −0.649 eV per atom and 18.0 Å³ per atom, and is listed with 12 atoms in its primitive cell. On its own mesh of k-points, that structure's gap is zero in r²SCAN (a full calculation may find another magnetic order, and a gap that differs by about 1 eV).", "The relaxed crystal is itself among the listed phases, one built by analogy with a form of ScNiSb."]}, "run_times": {"relaxation_and_ground_state": ["The learned potential PET-OMat, first guess at the structure, which DFT may not use (3 atoms): 7 s on 4 vCPUs (AMD EPYC).", "r²SCAN single point, 8 runs: from 5 s (3 atoms, 9×9×9 k-mesh, light settings) to 36 s (12 atoms, 256 k-points, spin-polarised, light settings) on 4 vCPUs, summing to 2.2 min.", "r²SCAN single point (6 atoms, 2,048 k-points, spin-polarised): 30 s on 16 vCPUs (AMD EPYC).", "r²SCAN relaxation (3 atoms, 9×9×9 k-mesh, spin-polarised, 4 steps): 12 s on 4 vCPUs (AMD EPYC).", "r²SCAN relaxation, 2 runs (spin-polarised): 12 s (3 atoms, 16×16×16 k-mesh, 4 steps) and 14 s (6 atoms, 360 k-points, 5 steps) on 16 vCPUs (AMD EPYC).", "r²SCAN single point with band energies (6 atoms, 2,048 k-points, bands at 193 k-points, spin-polarised): 33 s on 16 vCPUs (AMD EPYC).", "r²SCAN single point with density of states (6 atoms, 245 k-points, 1,960-point k-mesh for the density of states, spin-polarised): 13 s on 16 vCPUs (AMD EPYC).", "r²SCAN+SOC single point with density of states (6 atoms, 245 k-points, 1,960-point k-mesh for the density of states): 53 s on 16 vCPUs (AMD EPYC).", "Together these used 52 vCPU-minutes."]}}